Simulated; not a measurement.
{"material": "amorphous As₄₈Sb₁₄Se₃₈", "nominal_atomic_percent": {"As": 48.0, "Sb": 14.0, "Se": 38.0}, "how_its_cells_were_made": "A learned potential (a NEP) cooled 6 melts of about 100 atoms (starting temperature 1200 K) at 0.7 K/ps, under 0.3 GPa, and another, PET-MAD, annealed them. VASP, in r²SCAN+rVV10 without spin, then relaxed each glass's atoms and volume at 0 K. The melts were cooled under a load, which was chosen to bring six trial glasses near their measured densities. So fast a quench leaves more disorder than a real glass has, and the composition may really crystallise or unmix.", "cell": "Number 5 of 6. One cell's values scatter about the glass's.", "atoms_in_the_cell": {"As": 48, "Sb": 14, "Se": 38}, "structure": {"method": "A learned potential's quench, last relaxed in r²SCAN+rVV10 by our DFT code.", "cubic_cell_side_angstrom": 14.141, "positions_angstrom": {"As": [[2.86, 0.54, 6.87], [8.8, 5.58, 10.84], [0.8, 13.6, 7.72], [0.85, 7.51, 4.57], [5.29, 9.94, 1.88], [12.91, 7.71, 5.93], [3.34, 11.52, 2.23], [5.65, 13.41, 4.29], [13.74, 3.95, 4.46], [0.15, 1.13, 9.48], [9.9, 0.68, 5.24], [1.86, 9.13, 6.22], [2.28, 7.6, 8.15], [12.07, 3.59, 1.17], [4.38, 4.69, 3.32], [13.13, 8.42, 10.61], [4.92, 13.43, 1.91], [12.35, 7.55, 12.83], [5.57, 9.86, 4.35], [10.36, 2.78, 3.96], [2.01, 5.47, 6.92], [10.69, 2.05, 12.39], [1.35, 9.34, 13.7], [7.32, 2.93, 4.74], [13.5, 0.31, 5.82], [13.87, 4.13, 11.88], [3.89, 11.62, 4.69], [2.81, 11.22, 8.84], [8.37, 8.72, 1.76], [7.72, 12.14, 3.62], [1.4, 5.99, 11.9], [4.89, 3.01, 5.16], [8.02, 3.43, 9.83], [11.73, 5.24, 12.2], [11.45, 10.27, 10.58], [14.13, 1.17, 13.54], [4.27, 12.71, 7.64], [4.6, 5.84, 13.66], [6.77, 2.96, 11.89], [4.36, 7.59, 11.96], [11.07, 5.77, 9.88], [12.64, 2.2, 3.18], [0.91, 6.91, 0.06], [6.8, 11.88, 1.31], [10.07, 2.09, 10.0], [9.03, 0.01, 2.97], [0.15, 3.55, 0.12], [12.91, 11.82, 9.2]], "Sb": [[12.41, 9.36, 2.04], [10.03, 10.77, 6.75], [14.04, 12.61, 2.02], [8.04, 13.17, 9.17], [3.72, 2.21, 8.8], [2.09, 12.32, 11.13], [6.25, 6.83, 5.56], [5.28, 6.09, 9.88], [2.89, 1.46, 2.66], [5.6, 10.64, 10.74], [9.95, 5.68, 3.06], [7.27, 0.63, 13.11], [8.63, 3.11, 13.78], [9.74, 8.41, 12.62]], "Se": [[13.73, 5.97, 7.39], [8.7, 6.8, 0.32], [12.42, 0.06, 0.71], [6.26, 8.87, 12.59], [5.19, 4.74, 6.78], [13.73, 9.68, 7.05], [13.34, 10.45, 13.95], [1.15, 9.42, 11.26], [4.16, 11.83, 12.59], [1.01, 13.73, 4.18], [2.32, 1.05, 10.72], [4.58, 3.18, 1.48], [9.85, 10.17, 0.44], [7.21, 1.58, 2.7], [9.61, 14.01, 12.3], [2.06, 0.39, 0.37], [14.12, 2.56, 6.37], [5.49, 13.73, 9.53], [7.89, 1.25, 6.38], [11.43, 3.66, 8.83], [8.01, 11.54, 11.2], [0.8, 9.32, 2.98], [7.58, 11.48, 7.23], [1.92, 4.15, 8.94], [1.56, 3.7, 3.03], [10.48, 9.1, 8.71], [11.13, 12.8, 7.91], [12.91, 13.72, 10.75], [10.63, 4.69, 5.42], [3.08, 4.38, 12.54], [4.68, 8.0, 8.2], [12.35, 5.84, 2.02], [3.12, 6.87, 1.1], [4.11, 7.91, 4.54], [6.66, 5.65, 3.24], [11.9, 11.62, 3.22], [7.62, 7.1, 9.41], [9.69, 8.2, 3.78]]}}, "density": {"method": "The volume that VASP's r²SCAN+rVV10 gave after the learned potential's quench.", "known_error": "It was about 4% under the measured density in 32 chalcogenide glasses and films.", "g_per_cm3": 4.88}, "thermal_conductivity": {"method": "Calculated by the harmonic theory of Allen and Feldman, in r²SCAN+rVV10 without spin, by our plane-wave PAW DFT code. That relaxed the cell's atoms again at its volume, to 0.003 eV/Å, and found its force constants by perturbation theory, at 300 eV and Γ. They were interpolated to 4×4×4 wavevectors, with the long-ranged forces of the Born charges. A mode's diffusivity sums its couplings to the others by the heat flux, and we gave that sum's delta function a Gaussian's standard deviation of 0.39 meV, which is four spacings of the lower half of the modes. The modes have Bose–Einstein statistics, and the structure is frozen at every temperature. Anharmonicity, the long free paths of sound waves, any electrons' heat and a film's interfaces are left out.", "known_error": "It usually reads low, and it failed its check on changes. For about 35 chalcogenide glasses and films at room temperature, it gave a median of about 0.75 of the measured value, and 0.6 to 1.15 for eight in ten. Most bulk selenides read about 0.7, as did Ge₂Sb₂Te₅, the best-measured film, while one laboratory's films and two Te-rich glasses mostly read high. It followed the changes among bulk Ge–Ga–Se glasses, but among like tellurides it did worse than assuming none. Other temperatures are unchecked, and many such glasses soften or crystallise below 600 K.", "at_300_k_w_per_m_k": 0.136, "along_x_y_and_z_at_300_k_w_per_m_k": [0.141, 0.151, 0.115], "by_temperature_w_per_m_k": {"100 K": 0.123, "150 K": 0.13, "200 K": 0.133, "250 K": 0.135, "300 K": 0.136, "400 K": 0.137, "500 K": 0.137, "600 K": 0.137}}, "dielectric_response": {"method": "Perturbation theory in r²SCAN+rVV10 by our DFT code, on one shifted k-point, with the ions' part from the harmonic modes at Γ. One soft mode can dominate that part in a cell.", "known_error": "These weren't checked against measurements, and defect levels in a quenched cell's gap can inflate them. In 99 chalcogenide cells the electronic constant was a median 6% above that of a method in VASP, and the static one 9%. In this cell, the program warned that the k-points may be too few for this response.", "electronic_dielectric_constant": 10.8, "static_dielectric_constant": 15.0, "mean_born_charges_e": {"As": 0.51, "Sb": 2.64, "Se": -1.61}}, "run_times": ["r²SCAN+rVV10 relaxation, perturbation theory with a field and Allen–Feldman sums in our DFT code (100 atoms): 1,013 s on 16 vCPUs (AMD EPYC)."]}